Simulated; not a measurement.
{"formula": "In2UBr4F2", "space_group": "C2/m", "property": "electric field gradients and quadrupole couplings", "method": {"name": "r²SCAN+rVV10", "program": "dft", "known_error": "In our tests on 74 crystals, none a known magnet or with a U, 83 quadrupole couplings lay typically 10% from the measured ones, but small ones can be far off, and in four salts with nearly degenerate d orbitals Fe's Mössbauer splittings were mostly 1.6 to 3 times too large."}, "notes": ["The gradients are for atoms at rest. Vzz is the tensor's principal value of largest size. A coupling is the size of eQVzz/h, for the isotope's tabulated quadrupole moment Q (Stone, IAEA, INDC(NDS)-0833, 2021).", "Spin–orbit coupling is left out, which can move the gradients at and beside In and U. In our tests it moved some heavy elements' by next to nothing, and Bi's in Bi₂Se₃ by over half.", "The gradients are those of the magnetic state, whose order, uneven filling of the orbitals or slight distortion can give a site a gradient or an asymmetry that the structure's symmetry forbids. Where it makes a site's atoms differ, the largest is given. An NQR line leaves out the hyperfine field of that order, which would split it.", "The remaining notes are on the crystal's structure and ground state.", "A partly filled 5f shell has several states in r²SCAN, and a calculation can end in one that is up to 0.1 eV per atom above the lowest, with another gap and another ranking of the magnetic orders.", "The ground state's moments on uranium are the spins alone, without the orbital moments that spin–orbit coupling brings. The real moments on uranium, and their order, may be quite different, or they may vanish.", "r²SCAN puts the filled 5f levels of uranium too high and the empty ones too low, so the real gap may be much wider than r²SCAN's, as it was by 1.5 to 2 eV in our tests of three dioxides.", "With spin–orbit coupling a gap in r²SCAN+rVV10 is usually too narrow, so it needn't be nearer the real one than the gap without.", "r²SCAN+rVV10 can choose the wrong magnetic order, or give one to a crystal that really has none."], "caution": "Some of these results are doubtful; see the notes after them.", "values": {"sites": {"In": {"Vzz_1e21_V_per_m2": 1.73, "asymmetry": 0.88, "isotope": "115In", "quadrupole_coupling_size_MHz": 32.3, "highest_NQR_line_MHz": 5.03}, "U": {"Vzz_1e21_V_per_m2": null}, "Br": {"Vzz_1e21_V_per_m2": -10.5, "asymmetry": 0.39, "Vzz_axis": "at 82° to its shortest bond (to U)", "isotope": "79Br", "quadrupole_coupling_size_MHz": 78.5, "highest_NQR_line_MHz": 40.3}, "F": {"Vzz_1e21_V_per_m2": 2.44, "asymmetry": 0.15}}}, "structure": {"cell": {"a": 11.648, "b": 7.86, "c": 5.613, "beta": 97.02}, "sites": [["In", "4i", 0.3298, 0, 0.7085], ["U", "2a", 0, 0, 0], ["Br", "8j", 0.1182, 0.2579, 0.771], ["F", "4i", 0.1357, 0, 0.2717]], "relaxed_in": "r²SCAN+rVV10", "starting_structure": "a calculated one from the Alexandria database"}, "ground_state": {"method": "r²SCAN+rVV10", "program": "dft", "energy_above_hull_meV_per_atom": 85, "magnetic_order": "ferromagnetic", "kind_of_order_is_decided_in_this_method": false}, "notes_on_the_results": {"notes": ["In 10²¹ V/m², Vzz comes out as −42.5 (asymmetry 0.02) at U. That isn't given as a value, since the f shell may be partly filled, and this calculation can't be relied on for which of its orbitals are filled.", "By Löwdin's projections, Br's p orbital along the axis of Vzz holds 1.84 electrons, and the two across it 1.73 each on average. These counts move charge from anions to cations, so they compare only between sites with like neighbours, and to about 0.03 electron. In our tests an imbalance of under 0.2 electron followed the gradient poorly.", "Where the asymmetry is near 1, Vzz's sign and axis say little.", "The remaining notes are on the crystal's structure and ground state.", "The crystal's strongest bonds, judged by their lengths, formed layers before its relaxation, and now form a three-dimensional network.", "The magnetic order is undecided, since the lowest states are too close to rank with confidence.", "The gap depends on the order: in r²SCAN+rVV10 and on the same k-points, another state, with opposed spins and no net moment, has a gap that is 0.05 eV wider."]}, "run_times": {"this_property": ["r²SCAN+rVV10 single point with electric field gradients (9 atoms, 180 k-points, spin-polarised): 30 s on 16 vCPUs (Intel Xeon).", "r²SCAN+rVV10 single point (9 atoms, 180 k-points, spin-polarised): 26 s on 16 vCPUs (Intel Xeon).", "Together these used 15 vCPU-minutes."]}}